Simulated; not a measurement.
{"formula": "SrFe4O8", "space_group": "P-1", "property": "band gap", "method": {"name": "HSE06, without phonons or spin–orbit coupling", "program": "dft", "known_error": "In our tests on 44 magnetic insulators of 3d metals, HSE06 missed the measured gap, mostly an edge of absorption, by 0.7 eV on average, and was usually too wide."}, "notes": ["The least direct gap is taken within one spin.", "HSE06's band edges were sought on its k-mesh, at points where the ground state's bands lie at or near their edges, and where its own levels pointed to a narrower gap. So a place that symmetry doesn't fix is usually taken from those bands, and is only rough.", "HSE06 can hold up moments and open a false gap in a compound that is really a metal, as many with one d electron or a mixed valence are.", "Coordinates of k are in the reciprocal axes of the conventional cell.", "The remaining notes are on the crystal's structure and ground state.", "r²SCAN+U can choose the wrong magnetic order, or give one to a crystal that really has none."], "caution": "The crystal's structure or ground state is in some doubt; see the notes after the results.", "values": {"band_gap_eV": 1.65, "gap_type": "indirect", "valence_top_at": "zone-boundary point k = (0, 0.5, 0.5)", "conduction_bottom_at": "near k = (0.52, 0.26, 0.04)", "least_direct_gap_eV": 1.86, "least_direct_gap_at": "zone-boundary point k = (0.5, 0.5, 0)", "sizes_of_the_largest_moments_within_atomic_spheres_μB": {"Fe": 4.05, "O": 0.18}}, "structure": {"cell": {"a": 5.832, "b": 5.946, "c": 6.798, "alpha": 65.11, "beta": 65.23, "gamma": 60.85}, "sites": [["Sr", "1a", 0, 0, 0], ["Fe", "1b", 0, 0, 0.5], ["Fe", "1f", 0.5, 0, 0.5], ["Fe", "1g", 0, 0.5, 0.5], ["Fe", "1h", 0.5, 0.5, 0.5], ["O", "2i", 0.2136, 0.1979, 0.3297], ["O", "2i", 0.2157, 0.7014, 0.3244], ["O", "2i", 0.2602, 0.2821, 0.6695], ["O", "2i", 0.2621, 0.7851, 0.6711]], "relaxed_in": "r²SCAN+U (U = 2.5 eV on Fe)", "starting_structure": "a guess, made by putting other elements into another crystal's structure, and relaxing or resizing it with learned potentials"}, "ground_state": {"method": "r²SCAN+U", "program": "dft", "energy_above_hull_meV_per_atom": 126, "band_gap_eV": 0.52, "magnetic_order": "ferrimagnetic"}, "notes_on_the_results": {"notes": ["Both edges belong to the spin of the negative moments.", "The remaining notes are on the crystal's structure and ground state.", "The crystal's relaxation began in space group R-3m with 13 atoms in the primitive cell, and didn't keep that symmetry.", "Its opposed Fe moments are equal, as in an antiferromagnet, and it counts as ferrimagnetic only because no symmetry relates their sites.", "The pattern of the opposed spins is in doubt, since the order that was lowest in rougher runs seems to lack a change of structure by which the ground state gained."]}, "run_times": {"this_property": ["HSE06 single point with band energies (13 atoms, 48 k-points, bands at 5 k-points, spin-polarised): 42 s on 16 vCPUs (AMD EPYC)."]}}